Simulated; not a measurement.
{"step": "CHCHCCHCHCHCC* → CHCCHCHCHCC* + CH*", "face": "Rh(100)", "about": "Part of a network of reactions for the thermal atomic layer deposition of Rh on itself. The slab was cut from the crystal at rev-vdW-DF2's lattice (a = 3.811 Å), and is 7.6 Å thick, with its lowest 60% of atoms held. In rev-vdW-DF2 its surface energy is 14% above that of the lowest face that was tried, (111). In rev-vdW-DF2's tests of this slab with Cl, CO and an adatom, a finer k-mesh than the energies' moved an energy of adsorption by up to 0.01 eV (0.6%), a wider cell (where the site was the same) by 0.007 eV (0.4%), and more held layers by 0.02 eV (1.1%), where the percentages are of those energies' mean size.", "method": "Plane-wave PAW DFT in our DFT code. rev-vdW-DF2 made the structures and vibrations, from starts that learned potentials proposed, and r²SCAN+rVV10, optB88-vdW and RPBE are single points on those structures. optB88-vdW is close kin to rev-vdW-DF2, so their agreement shows little, and RPBE has no dispersion, so it binds large fragments too weakly. A star marks what is adsorbed. Each fragment is alone in its cell on a clean face, where a film that grows is crowded and rough. Energies are electronic, with no zero-point energy unless they say so. The slab is Rh80, with its lowest 48 atoms held, in a cell of 1.16 nm² by 25 Å, with a dipole correction. Its k-mesh is 2×2 shifted for structures and 3×3 for energies, which are extrapolated from a Gaussian smearing of 0.2 eV. Each energy had a search for lower electronic states. rev-vdW-DF2's also tested for a magnet, and the other methods have spin only where it found one. Wavenumbers are with the slab held still, so by the reduced mass the stretch of a bond to one of its atoms is too low, by up to about half where that atom is much the lighter. Reactants and products are each at their lowest found, and apart, from runs that aren't among those timed here. Atoms count as bonded within 1.22 times the sum of their covalent radii plus 0.1 Å, and hollows of different stacking aren't told apart.", "search": "The learned potential PET-MAD began 18 scans and 40 guesses with the bonds half made, and refined the lowest, which it also tried at 24 other places. Another learned potential climbed from 32 copies of the lowest tops. DFT tried 3 of the lowest paths, and a lower one may exist. Moves between sites and conformers are taken to be faster than the step. One calculator jumped between all these structures, which is the likely cause of any warning on its trajectory's energy.", "known_errors": ["Against 15 barriers of small molecules on Ru, Rh, Ir and NiAl, derived from measurements (three are those of functionals that match molecular beams, one of them RPBE), the mean absolute error was 0.41 eV (46% of the mean size) in rev-vdW-DF2, 0.50 (55%) in r²SCAN+rVV10, 0.35 (39%) in optB88-vdW and 0.16 (18%) in RPBE. On average rev-vdW-DF2 put the 7 from the gas 0.56 eV (77%) too low, the 5 splittings on the surface 0.29 eV (31%) too low and the 3 recombinations 0.28 eV (22%) too high. In rev-vdW-DF2, 29 differences between them of over 0.2 eV (0.87 on average) were 58% off, and 86% had the right sign. So rev-vdW-DF2 missed our pass mark (0.2 eV and 25%, with differences under 50% off and 85% right in sign). RPBE met it. Trends between faces are barely tested. No measured case had a halogen, a precursor or a large ligand, or was on Mo or a silicide.", "A random 162 steps were searched again on PET-MAD alone, about three times as hard and from another seed. In rev-vdW-DF2 its top was over 0.1 eV lower (about 14% of a typical barrier) in 24, and that much higher in 11. Only 10 of the lower ones were converged saddles that lead to the products, and those were at most 0.5 eV lower.", "As a test of the program alone, VASP made r²SCAN+rVV10 single points on the same structures for 1099 steps of smaller fragments without spin. Its barriers differed from our DFT code's by a mean 0.004 eV (0.6% of their mean size), and by at most 0.03."], "outcome": "The top is a saddle that was converged on DFT's forces, with a negative curvature along its mode. DFT relaxations from its two sides gave the structures before and after it. Those could stop at 0.05 eV/Å, so either may be a shelf and no true minimum.", "top_above_the_reactants_eV": {"rev-vdW-DF2": 1.17, "r²SCAN+rVV10": 1.2, "optB88-vdW": 1.3, "RPBE": 1.23, "range": "0.13 eV, 11% of their mean size (0.13 eV without RPBE)"}, "reaction_energy_eV": {"rev-vdW-DF2": -0.53, "r²SCAN+rVV10": -0.61, "optB88-vdW": -0.42, "RPBE": -0.49, "range": "0.19 eV, 37% of their mean size (0.19 eV without RPBE)", "signs": "agree"}, "rates": {"about": "By transition-state theory, at kT/h over the highest in free energy of the top and the two sides, with no tunnelling, diffusion or count of equivalent paths. Where two fragments meet, a constant is per site, and is to be multiplied by both coverages. The adsorbate's atoms vibrate harmonically on a rigid slab, with imaginary modes and those under 50 cm⁻¹ raised to that, which understates the entropy of what is loosely bound.", "°C": [200, 300, 400], "forward": {"rev-vdW-DF2_zero_point_change_to_the_top_eV": -0.12, "rev-vdW-DF2_prefactor_over_the_top_at_300_°C_per_s": "1.9e+13", "log10_rate_constant_per_s": {"rev-vdW-DF2": [2.0, 4.1, 5.5], "r²SCAN+rVV10": [1.7, 3.8, 5.3], "optB88-vdW": [0.6, 2.9, 4.5], "RPBE": [1.3, 3.5, 5.0], "range": [1.4, 1.2, 1.0], "range_without_RPBE": [1.4, 1.2, 1.0]}}, "backward": {"rev-vdW-DF2_zero_point_change_to_the_top_eV": 0.0, "rev-vdW-DF2_prefactor_over_the_top_at_300_°C_per_s": "1.3e+13", "log10_rate_constant_per_s": {"rev-vdW-DF2": [-5.0, -1.8, 0.4], "r²SCAN+rVV10": [-6.1, -2.8, -0.4], "optB88-vdW": [-5.2, -2.0, 0.3], "RPBE": [-5.3, -2.0, 0.2], "range": [1.1, 1.0, 0.8], "range_without_RPBE": [1.1, 1.0, 0.8]}}}, "in_rev-vdW-DF2": {"apart": {"CHCHCCHCHCHCC*": "C to 4 Rh; C to 2 Rh (×3); C to 1 Rh (×4)", "CH*": "C to 4 Rh", "CHCCHCHCHCC*": "C to 4 Rh; C to 2 Rh (×3); C to 1 Rh (×3)"}, "along_the_path": {"before": {"eV_against_the_top_on_the_structures_mesh": -0.85, "parting_C10–C12_Å": 1.42, "bonded": "C to 4 Rh; C to 2 Rh (×3); C to 1 Rh (×4)"}, "top": {"eV_against_the_top_on_the_structures_mesh": 0.0, "parting_C10–C12_Å": 1.65, "bonded": "C to 4 Rh (×2); C to 2 Rh (×3); C to 1 Rh (×3)"}, "after": {"eV_against_the_top_on_the_structures_mesh": -1.12, "parting_C10–C12_Å": 2.47, "bonded": "C to 4 Rh (×2); C to 2 Rh (×3); C to 1 Rh (×3)"}}, "at_the_top": {"bonds_to_the_slab_Å": {"C1–Rh(s)": [1.97, 1.98, 2.43, 2.48], "C2–Rh(s)": [2.03, 2.1], "C3–Rh(s)": [2.23], "C5–Rh(s)": [2.33], "C7–Rh(s)": [2.13], "C9–Rh(s)": [2.04, 2.07], "C10–Rh(s)": [2.18, 2.23], "C12–Rh(s)": [2.03, 2.04, 2.36, 2.43]}, "own_bonds_Å": {"C1–C2": 1.38, "C2–C3": 1.42, "C3–C5": 1.46, "C5–C7": 1.47, "C7–C9": 1.45, "C9–C10": 1.47, "C10–C12": 1.65}, "bader_charge_e": -1.07, "bader_charges_e": {"C1": -0.27, "C2": -0.25, "C3": -0.03, "C5": -0.07, "C7": -0.07, "C9": -0.16, "C10": -0.19, "C12": -0.34}, "work_function_eV": {"clean": 5.37, "with_it": 4.54}, "d_band_centre_of_the_bonded_atoms_when_clean_eV": -1.69, "largest_move_of_a_slab_atom_Å": 0.2, "wavenumbers_cm-1": "338i 139 143 189 265 328 349 406 412 426 433 437 464 481 518 536 652 701 738 774 783 809 845 890 918 994 1065 1125 1179 1215 1267 1326 1350 1450 2922 2970 3012 3028 3042", "structure_Å": "C1 0.00 0.00 1.10; C2 -1.31 0.08 1.54; C3 -2.35 -0.71 2.09; H4 -2.10 -1.55 2.76; C5 -3.72 -0.23 2.11; H6 -4.41 -0.80 2.75; C7 -4.01 1.21 2.07; H8 -4.83 1.56 2.70; C9 -3.17 2.19 1.41; C10 -3.05 3.61 1.75; H11 -3.01 3.77 2.83; C12 -3.09 5.15 1.15; H13 -3.08 5.76 2.07; Rh(s) -1.71 -1.36 0.06; Rh(s) -1.72 1.50 0.15; Rh(s) 1.04 -1.33 0.10; Rh(s) 0.99 1.39 0.10; Rh(s) -4.38 -1.24 0.12; Rh(s) -4.49 1.42 0.01; Rh(s) -4.51 4.12 0.14; Rh(s) -1.63 4.13 0.18; Rh(s) -4.38 6.78 0.03; Rh(s) -1.71 6.78 0.00"}}, "run_times": ["a search for a fragment's poses with the learned potential PET-MAD (93 atoms): 1,097 s on 16 vCPUs (Intel Xeon).", "a search for a step's saddles with the learned potential PET-MAD (93 atoms): 1,656 s on 16 vCPUs (Intel Xeon).", "rev-vdW-DF2 search for a saddle and its ends in our DFT code, with the learned potential PET-MAD choosing the steps, 2 runs (93 atoms): 771 to 889 s each on 16 vCPUs (AMD EPYC, Intel Xeon).", "rev-vdW-DF2 relaxation of a slab in our DFT code (80 atoms): 67 s on 16 vCPUs (Intel Xeon).", "rev-vdW-DF2 single point on a slab in our DFT code, with a search for lower electronic states, 3 runs (80 to 93 atoms): 36 to 581 s each on 16 vCPUs (AMD EPYC).", "r²SCAN+rVV10 single point on a slab in our DFT code, with a search for lower electronic states, 2 runs (80 to 93 atoms): 157 to 211 s each on 16 vCPUs (AMD EPYC).", "optB88-vdW single point on a slab in our DFT code, with a search for lower electronic states, 2 runs (80 to 93 atoms): 107 to 129 s each on 16 vCPUs (AMD EPYC, Intel Xeon).", "RPBE single point on a slab in our DFT code, with a search for lower electronic states, 2 runs (80 to 93 atoms): 71 to 153 s each on 16 vCPUs (AMD EPYC, Intel Xeon).", "searches for saddles and their ends with a learned potential, and not DFT (93 atoms): 6 s on one shared H100.", "rev-vdW-DF2 force constants of an adsorbate by finite differences in our DFT code, 3 runs (93 atoms): 1,104 to 2,268 s each on 16 vCPUs (Intel Xeon)."]}